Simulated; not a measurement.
{"formula": "Hf2ZrC3", "space_group": "Pnma", "property": "relaxed structure and formation energy", "method": {"name": "r²SCAN", "program": "dft", "known_error": "On alloys and other crystals with few anions or none in our tests, it missed measured formation enthalpies by 0.05 eV per atom and volumes by 1.5% on average. Its competing phases and elements may have used any of our builds. Put on one zero, their energies agreed within 0.13 meV per atom in nine of ten, but about one magnetic run in fifty ended in another state."}, "notes": ["A learned potential took the relaxation's first steps, and DFT finished it. No distortion of lower symmetry was looked for, except any that an order of spins or orbitals brings, so the crystal may be unstable against one.", "The values with spin–orbit coupling rest on a further run, with no atom moved. All the others leave it out.", "The hull is built from a list of measured and predicted phases of these elements, in the same method. Most of those were relaxed by a learned potential and then loosely by DFT, which in a few left the potential's cell as it was.", "In our tests the cohesive energies of 22 transition metals missed by 0.4 eV per atom on average, and a compound carries its elements' errors in proportion.", "The states at the Fermi level are averaged over about 0.1 eV.", "A label such as Hf1 counts that element's sites, in the structure's order.", "The formation energy is relative to hcp Hf, ω-Zr (lower in r²SCAN than its usual form) and graphite."], "caution": "Some of these results are doubtful; see the notes after them.", "structure": {"cell": {"a": 6.596, "b": 4.665, "c": 9.894}, "sites": [["Hf", "4c", 0.1246, 0.25, 0.0834], ["Hf", "4c", 0.125, 0.25, 0.7499], ["Zr", "4c", 0.1254, 0.25, 0.4168], ["C", "4c", 0.3732, 0.25, 0.9158], ["C", "4c", 0.375, 0.25, 0.2498], ["C", "4c", 0.3768, 0.25, 0.5844]], "relaxed_in": "r²SCAN", "before_relaxation": {"source": "a calculated one from the Alexandria database", "space_group": "Pnma", "cell": {"a": 6.605, "b": 4.671, "c": 9.934}, "sites": [["Hf", "4c", 0.1246, 0.25, 0.0834], ["Hf", "4c", 0.125, 0.25, 0.7498], ["Zr", "4c", 0.1254, 0.25, 0.4168], ["C", "4c", 0.3728, 0.25, 0.9157], ["C", "4c", 0.375, 0.25, 0.2497], ["C", "4c", 0.3771, 0.25, 0.5846]]}}, "values": {"formation_energy_eV_per_atom": -1.054, "energy_above_hull_meV_per_atom": 4, "cohesive_energy_eV_per_atom": 7.93, "band_gap_eV": 0.0, "states_at_fermi_level_per_eV_per_atom": 0.12, "unenhanced_sommerfeld_coefficient_mJ_per_K2_per_mol_of_atoms": 0.27, "density_g_per_cm3": 10.56, "volume_Å3_per_atom": 12.68, "magnetic_order": "none", "formation_energy_with_spin_orbit_eV_per_atom": -1.054, "band_gap_with_spin_orbit_eV": 0.0, "states_at_fermi_level_with_spin_orbit_per_eV_per_atom": 0.12, "dimensions_of_bonding": 3, "is_polar": false, "nearest_neighbours_Å": {"Hf–C": 2.32, "Zr–C": 2.33}, "neighbours": {"Hf1": "6 C at 2.33 Å, 5 Zr (1 at 3.29 and 4 at 3.30 Å) and 7 Hf at 3.30 Å [HfC₆ octahedron]", "Hf2": "6 C (2 at 2.32 and 4 at 2.33 Å), 5 Zr at 3.30 Å and 7 Hf at 3.30 Å [HfC₆ octahedron]", "Zr": "6 C (4 at 2.33 and 2 at 2.35 Å), 10 Hf (1 at 3.29 and 9 at 3.30 Å) and 2 Zr at 3.30 Å [ZrC₆ octahedron]", "C1": "3 Hf (1 at 2.32 and 2 at 2.33 Å) and 3 Zr (2 at 2.33 and 1 at 2.35 Å)", "C2": "4 Hf at 2.33 Å and 2 Zr at 2.33 Å", "C3": "5 Hf (1 at 2.32 and 4 at 2.33 Å) and 1 Zr at 2.35 Å"}, "lowest_mixture_of_other_formulas": [{"formula": "HfC", "space_group": "Fm-3m", "share_of_atoms": 0.667, "formation_energy_eV_per_atom": -1.086, "structure_is_from": "the Materials Project"}, {"formula": "ZrC", "space_group": "Fm-3m", "share_of_atoms": 0.333, "formation_energy_eV_per_atom": -1.003, "structure_is_from": "the Materials Project"}], "energy_above_that_mixture_meV_per_atom": 4}, "notes_on_the_results": {"notes": ["Through its 6 C, Hf1 shares edges with 7 Hf and 5 Zr, and corners with 6 Hf (Hf–C–Hf 179 to 180°). Through its 6 C, Hf2 shares edges with 7 Hf and 5 Zr, and corners with 4 Hf (Hf–C–Hf 179 to 180°) and 2 Zr. Through its 6 C, Zr shares edges with 10 Hf and 2 Zr, and corners with 2 Hf and 4 Zr (Zr–C–Zr 179 to 180°).", "Another structure of this formula, one from OQMD in space group P-3m1, lies 1 meV per atom below the crystal, which counts as a tie, and has nearly the same volume.", "No lower state came from starting with parallel spins."]}, "run_times": {"relaxation_and_ground_state": ["The learned potential PET-MAD, first guess at the structure, which DFT may not use (24 atoms): 13 s on 4 vCPUs (AMD EPYC).", "r²SCAN single point, 2 runs (24 atoms): 25 s (108 k-points, light settings) and 30 s (36 k-points, spin-polarised) on 4 vCPUs (AMD EPYC).", "r²SCAN single point, 3 runs (24 atoms): from 16 s (108 k-points, spin-polarised, light settings) to 24 s (288 k-points) on 16 vCPUs (AMD EPYC), summing to 56 s.", "r²SCAN relaxation (24 atoms, 120 k-points, 4 steps): 14 s on 16 vCPUs (AMD EPYC).", "r²SCAN single point with band energies (24 atoms, 140 k-points, bands at 162 k-points): 22 s on 16 vCPUs (AMD EPYC).", "r²SCAN single point with density of states (24 atoms, 105 k-points, 840-point k-mesh for the density of states): 33 s on 16 vCPUs (AMD EPYC).", "r²SCAN+SOC single point with density of states (24 atoms, 105 k-points, 840-point k-mesh for the density of states): 2.1 min on 16 vCPUs (AMD EPYC).", "Together these used 72 vCPU-minutes."]}}